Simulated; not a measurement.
{"material": "amorphous SiO₂/largely crystalline HfO₂ with an oxide layer of 50% Ce and 50% Mg", "family": "dipole layers between amorphous silica and largely crystalline hafnia", "design": {"dopant": "Ce", "codopant": "Mg", "share": 50}, "added_cations_1e14_per_cm2": {"Ce": 3.63, "Mg": 3.63}, "method": "Learned potentials made this structure. NEP89 quenched the two films, and PET-MAD relaxed them, and then, with every mass set to 25 u, melted the middle of the stack at 5000 K, held it at 3200 K for 4.5 ps, cooled it to 1400 K in 9 ps and then to 100 K, and relaxed it. r²SCAN at 500 eV (PAW, Γ point, dipole correction) then relaxed it for up to 12 steps, towards 0.12 eV/Å. Atoms tagged 0 stayed where the potentials put them, and those tagged 2 moved as one body. The undoped stacks' and crystalline oxides' values were calculated beforehand in the DFT code, with the same PAW files. A threshold shift is the vacuum step of a blank, which is the same stack with a layer of HfO₂, less this stack's.", "check_against_measurements": "This method missed its check: for six elements, differences between mean shifts were 0.32 V off, where 0.25 was allowed and predicting no change gives 0.44. That supports a large change's direction, and not its size. The other quantities are unchecked. No measured shift was compared for Ce.", "limits": "There is no silicon channel, gate metal or fixed charge, and the layer was put at the interface by hand. The potentials have no explicit long-range electrostatics. PET-MAD's energies favour large dipoles more than r²SCAN's do, so it probably exaggerates differences between layers. The slab's free faces can set its gap. The melt's height is fixed by an assumed volume for each oxide, which the added thickness mostly repeats.", "note": "This is one small glass. Its step scatters from glass to glass by 0.6 to 1.2 V, depending on the layer, so only the mean of many is a prediction. A state's shares are as the DFT code divides it among the atoms, and another division would give other shares.", "zero_of_the_shifts": "The blank only adds HfO₂ to HfO₂, which should shift nothing, yet its vacuum step lies 0.26 ± 0.05 V from that of the stack with no layer, for an unknown cause. So the zero of these shifts is unsure by about that much, and those from the blank were mostly more negative than the measured ones.", "threshold_shift_of_all_cells_V": {"mean": -0.422, "standard_error": 0.064, "cells": 125, "mean_from_the_stack_with_no_layer": -0.147}, "r2SCAN": {"vacuum_step_hafnia_less_silica_eV": -1.087, "slab_gap_eV": 0.993, "highest_filled_state_shares": {"O": 0.94, "Si": 0.04, "Hf": 0.0, "Mg": 0.01, "Ce": 0.01}, "lowest_empty_state_shares": {"O": 0.03, "Si": 0.0, "Hf": 0.0, "Mg": 0.0, "Ce": 0.97}, "threshold_shift_V": -0.203, "largest_force_left_eV_per_angstrom": 0.097, "dopants": {"Ce": {"effective_coordination_number": 4.61, "oxygen_bond_angstrom": 2.213, "share_of_its_oxygens_on_Si": 0.56, "share_of_its_oxygens_on_Hf": 0.39}, "Mg": {"effective_coordination_number": 4.09, "oxygen_bond_angstrom": 1.999, "share_of_its_oxygens_on_Si": 0.47, "share_of_its_oxygens_on_Hf": 0.47}}, "Si_O_Si_bridges": 38, "oxygens_on_one_Si": 20, "O_O_bonds": 0}, "structure_from_the_learned_potentials": {"cell_angstrom": [10.5, 10.5, 29.0], "elements": "O Si O Si O O O Si Si Si Si O O O O O O O Si O O O O O O O O Si Si O O O Si Si Si Si O O O O O Si O Si Si O O Si O O O Si Si Si O O Si O O O O O O O O O O Si Si O O Si O O O Hf Hf O O O O Hf Hf O O Hf O O O Hf Hf O Hf O O O O O O Hf Hf Hf O Hf Hf O O O O O O O O O Hf Hf Hf O O O O Hf Hf O O O Hf O O Hf O Hf Hf O Hf O O O O Hf O O O O Mg Ce O Ce Mg O O O Mg O O O O O Ce O Mg O Ce O", "tags": "00011100100010000111001100100010110000110000111000011111110011111011111012211122112222122111112111222211121111111112222122222211112121212212222211111111111111111111", "positions_angstrom": [[5.39, 8.342, 5.939], [2.246, 3.444, 6.022], [2.34, 6.485, 8.007], [3.112, 4.915, 15.031], [10.084, 5.362, 11.579], [3.159, 0.158, 11.193], [1.194, 2.421, 5.305], [0.856, 8.887, 6.521], [7.798, 3.354, 9.779], [4.861, 2.137, 6.637], [2.404, 6.354, 6.378], [0.125, 1.775, 7.63], [9.831, 10.046, 10.496], [1.341, 10.381, 6.084], [5.27, 7.155, 8.254], [6.27, 3.005, 6.649], [5.158, 4.375, 8.497], [4.015, 3.244, 10.551], [1.992, 1.36, 11.342], [6.304, 5.137, 13.584], [3.773, 2.955, 5.73], [7.704, 4.504, 8.533], [1.696, 5.152, 14.254], [4.226, 3.708, 14.806], [3.962, 6.274, 6.009], [1.108, 8.76, 8.118], [2.395, 8.148, 10.228], [6.443, 4.4, 7.502], [5.823, 9.786, 6.552], [7.312, 9.922, 5.963], [7.262, 0.062, 10.453], [1.628, 7.661, 5.782], [5.812, 3.67, 14.11], [0.018, 2.207, 16.733], [0.986, 2.712, 8.61], [5.941, 8.342, 9.11], [6.418, 5.698, 6.51], [5.719, 9.681, 8.181], [0.462, 8.679, 12.732], [2.038, 4.874, 10.726], [4.353, 1.982, 8.188], [0.433, 1.247, 6.126], [5.031, 0.62, 6.079], [8.786, 10.09, 6.516], [3.473, 9.02, 11.063], [4.935, 8.643, 10.431], [3.88, 5.128, 12.486], [1.553, 7.498, 9.02], [9.752, 8.802, 6.253], [9.444, 0.815, 5.664], [1.853, 4.984, 5.687], [3.101, 4.036, 11.618], [0.523, 5.115, 10.304], [10.266, 9.97, 12.095], [0.782, 0.754, 12.208], [2.438, 2.657, 12.258], [7.718, 9.279, 13.58], [6.361, 2.54, 9.887], [0.121, 3.906, 9.257], [8.699, 10.322, 8.132], [7.319, 7.71, 9.686], [7.802, 4.376, 11.021], [5.819, 2.424, 13.117], [0.319, 6.588, 9.566], [1.605, 1.835, 9.834], [2.088, 3.343, 7.621], [8.889, 10.241, 12.939], [8.613, 0.345, 9.69], [4.918, 3.008, 9.303], [8.798, 2.049, 9.723], [1.118, 1.186, 16.177], [5.295, 6.881, 6.652], [6.171, 0.439, 20.007], [7.763, 0.512, 23.691], [7.435, 9.262, 21.878], [4.938, 5.494, 19.583], [7.572, 0.502, 18.327], [1.381, 9.488, 18.094], [10.204, 0.517, 23.64], [4.906, 9.268, 21.681], [0.631, 7.588, 19.816], [2.281, 4.106, 18.504], [1.072, 4.012, 22.166], [2.512, 4.011, 23.693], [4.953, 7.517, 23.64], [8.908, 5.762, 23.266], [8.835, 0.629, 19.867], [7.763, 4.012, 23.695], [2.185, 2.262, 21.879], [9.994, 2.327, 19.612], [8.163, 7.88, 16.812], [0.826, 4.064, 20.105], [0.443, 5.415, 15.853], [5.24, 8.464, 14.698], [2.513, 0.511, 23.692], [6.453, 9.36, 17.858], [3.09, 6.066, 18.844], [9.033, 9.327, 18.019], [7.435, 2.264, 21.879], [3.657, 5.762, 23.268], [3.658, 9.261, 23.266], [6.322, 4.014, 22.168], [6.575, 6.724, 16.671], [9.885, 5.68, 19.547], [10.363, 9.567, 19.499], [2.185, 9.262, 21.878], [3.798, 0.322, 19.024], [5.729, 7.398, 19.968], [2.698, 9.713, 15.299], [0.656, 5.634, 17.966], [10.106, 3.542, 15.926], [6.153, 3.948, 20.118], [3.957, 6.303, 15.093], [0.797, 2.708, 18.1], [4.828, 2.168, 19.476], [1.072, 0.512, 22.167], [8.909, 2.263, 23.268], [10.204, 4.018, 23.637], [10.158, 2.269, 21.682], [5.391, 4.689, 17.743], [7.763, 7.512, 23.692], [1.073, 7.512, 22.164], [8.908, 9.262, 23.267], [2.512, 7.511, 23.691], [10.157, 9.271, 21.681], [10.156, 5.771, 21.681], [5.068, 9.234, 19.313], [3.801, 8.409, 17.807], [6.275, 2.056, 18.009], [1.915, 7.527, 17.968], [2.185, 5.761, 21.878], [2.747, 0.38, 17.112], [6.322, 7.512, 22.167], [4.449, 0.884, 16.012], [6.322, 0.512, 22.166], [2.437, 4.615, 16.501], [7.435, 5.761, 21.88], [10.204, 7.517, 23.637], [0.869, 0.695, 20.07], [3.658, 2.261, 23.268], [4.907, 2.268, 21.684], [4.953, 4.016, 23.639], [4.954, 0.514, 23.639], [4.906, 5.771, 21.683], [4.86, 7.55, 16.373], [4.386, 10.379, 14.17], [6.423, 10.256, 13.282], [7.44, 4.709, 17.196], [1.574, 8.396, 14.32], [7.466, 7.831, 12.789], [1.31, 7.338, 16.057], [3.643, 3.838, 19.934], [4.981, 2.755, 16.564], [3.443, 2.457, 17.832], [3.53, 8.549, 12.629], [8.054, 8.988, 15.139], [9.177, 1.612, 17.484], [6.619, 3.428, 15.53], [5.119, 6.874, 13.215], [8.464, 6.58, 18.563], [6.659, 1.171, 11.886], [8.872, 3.97, 19.114], [8.324, 6.476, 11.176], [9.126, 6.262, 15.99]]}, "structure_after_r2SCAN": {"cell_angstrom": [10.5, 10.5, 29.0], "elements": "O Si O Si O O O Si Si Si Si O O O O O O O Si O O O O O O O O Si Si O O O Si Si Si Si O O O O O Si O Si Si O O Si O O O Si Si Si O O Si O O O O O O O O O O Si Si O O Si O O O Hf Hf O O O O Hf Hf O O Hf O O O Hf Hf O Hf O O O O O O Hf Hf Hf O Hf Hf O O O O O O O O O Hf Hf Hf O O O O Hf Hf O O O Hf O O Hf O Hf Hf O Hf O O O O Hf O O O O Mg Ce O Ce Mg O O O Mg O O O O O Ce O Mg O Ce O", "tags": "00011100100010000111001100100010110000110000111000011111110011111011111012211122112222122111112111222211121111111112222122222211112121212212222211111111111111111111", "positions_angstrom": [[5.39, 8.342, 5.939], [2.246, 3.444, 6.022], [2.34, 6.485, 8.007], [2.945, 4.798, 14.777], [10.132, 5.324, 11.59], [3.199, 0.126, 11.174], [1.194, 2.421, 5.305], [0.856, 8.887, 6.521], [7.798, 3.398, 9.804], [4.861, 2.137, 6.637], [2.404, 6.354, 6.378], [0.125, 1.775, 7.63], [9.795, 10.045, 10.445], [1.341, 10.381, 6.084], [5.27, 7.155, 8.254], [6.27, 3.005, 6.649], [5.158, 4.375, 8.497], [3.955, 3.173, 10.51], [1.973, 1.282, 11.306], [6.23, 5.0, 13.517], [3.773, 2.955, 5.73], [7.704, 4.504, 8.533], [1.55, 5.014, 13.95], [4.087, 3.601, 14.622], [3.962, 6.274, 6.009], [1.108, 8.76, 8.118], [2.398, 8.14, 10.204], [6.443, 4.4, 7.502], [5.823, 9.786, 6.552], [7.312, 9.922, 5.963], [7.214, 0.023, 10.369], [1.628, 7.661, 5.782], [5.658, 3.53, 13.937], [-0.234, 1.946, 16.402], [0.986, 2.712, 8.61], [5.941, 8.342, 9.11], [6.418, 5.698, 6.51], [5.719, 9.681, 8.181], [0.298, 8.469, 12.532], [2.068, 4.857, 10.653], [4.353, 1.982, 8.188], [0.433, 1.247, 6.126], [5.031, 0.62, 6.079], [8.786, 10.09, 6.516], [3.48, 8.984, 11.035], [4.949, 8.611, 10.438], [3.83, 5.026, 12.45], [1.553, 7.498, 9.02], [9.752, 8.802, 6.253], [9.444, 0.815, 5.664], [1.853, 4.984, 5.687], [3.045, 3.955, 11.576], [0.544, 5.097, 10.298], [10.217, 9.877, 12.026], [0.834, 0.566, 12.191], [2.349, 2.6, 12.21], [7.635, 9.249, 13.45], [6.352, 2.586, 9.932], [0.121, 3.906, 9.257], [8.699, 10.322, 8.132], [7.343, 7.719, 9.644], [7.834, 4.49, 10.986], [5.594, 2.347, 12.881], [0.314, 6.584, 9.577], [1.569, 1.776, 9.814], [2.088, 3.343, 7.621], [8.861, 10.182, 12.883], [8.582, 0.362, 9.666], [4.913, 3.007, 9.298], [8.768, 2.064, 9.756], [0.874, 0.918, 15.861], [5.295, 6.881, 6.652], [5.937, 0.177, 19.706], [7.512, 0.246, 23.382], [7.184, 8.996, 21.568], [4.674, 5.242, 19.291], [7.319, 0.233, 18.016], [1.121, 9.232, 17.798], [9.953, 0.25, 23.331], [4.655, 9.002, 21.372], [0.381, 7.313, 19.506], [2.034, 3.848, 18.196], [0.821, 3.746, 21.857], [2.261, 3.744, 23.383], [4.702, 7.25, 23.33], [8.658, 5.496, 22.957], [8.588, 0.386, 19.55], [7.512, 3.746, 23.386], [1.934, 1.996, 21.569], [9.753, 2.058, 19.301], [7.956, 7.614, 16.543], [0.582, 3.803, 19.79], [0.224, 5.173, 15.529], [5.179, 8.328, 14.548], [2.262, 0.245, 23.383], [6.173, 9.096, 17.56], [2.844, 5.798, 18.531], [8.764, 9.045, 17.778], [7.184, 1.997, 21.57], [3.406, 5.495, 22.958], [3.407, 8.994, 22.957], [6.071, 3.747, 21.858], [6.363, 6.476, 16.382], [9.67, 5.407, 19.252], [10.12, 9.308, 19.208], [1.934, 8.996, 21.569], [3.55, 0.081, 18.757], [5.489, 7.136, 19.662], [2.567, 9.46, 15.121], [0.401, 5.368, 17.642], [9.91, 3.298, 15.592], [5.908, 3.699, 19.798], [3.757, 6.208, 14.903], [0.543, 2.445, 17.774], [4.587, 1.916, 19.194], [0.82, 0.246, 21.858], [8.658, 1.996, 22.959], [9.953, 3.751, 23.327], [9.907, 2.003, 21.373], [5.152, 4.439, 17.437], [7.512, 7.246, 23.382], [0.822, 7.246, 21.855], [8.657, 8.996, 22.958], [2.262, 7.244, 23.381], [9.906, 9.005, 21.371], [9.905, 5.504, 21.372], [4.817, 8.986, 19.057], [3.537, 8.167, 17.602], [6.032, 1.801, 17.732], [1.666, 7.267, 17.682], [1.934, 5.494, 21.568], [2.476, 0.147, 16.874], [6.071, 7.246, 21.857], [4.22, 0.728, 15.794], [6.071, 0.245, 21.856], [2.213, 4.407, 16.197], [7.184, 5.495, 21.571], [9.953, 7.251, 23.328], [0.622, 0.444, 19.75], [3.407, 1.995, 22.959], [4.656, 2.001, 21.374], [4.702, 3.75, 23.33], [4.702, 0.247, 23.329], [4.655, 5.504, 21.373], [4.686, 7.413, 16.21], [4.25, 10.24, 14.018], [6.336, 10.194, 13.13], [7.224, 4.464, 16.962], [1.524, 8.121, 14.071], [7.443, 7.794, 12.639], [1.096, 7.098, 15.776], [3.396, 3.593, 19.64], [4.751, 2.592, 16.341], [3.182, 2.213, 17.559], [3.423, 8.436, 12.567], [7.914, 8.901, 14.995], [8.918, 1.353, 17.14], [6.456, 3.14, 15.316], [5.11, 6.754, 13.141], [8.238, 6.287, 18.247], [6.495, 1.124, 11.725], [8.64, 3.713, 18.806], [8.482, 6.582, 11.109], [8.914, 6.039, 15.664]]}, "run_times": ["melt and quench of 2 cells with the learned potential PET-MAD, 64 runs (164 atoms): 2,116 to 5,305 s each on 4 vCPUs (AMD EPYC, Intel Xeon).", "r²SCAN relaxation, 128 runs (164 atoms): 418 to 20,547 s each on 16 vCPUs (AMD EPYC, Intel Xeon).", "HSE06 single point, 4 runs (164 atoms): 503 to 865 s each on 16 vCPUs (AMD EPYC, Intel Xeon)."]}